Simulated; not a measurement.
{"formula": "TaNi6Sn", "space_group": "P4/mmm", "property": "Mössbauer parameters", "of": {"nucleus": "119Sn"}, "method": {"name": "r²SCAN", "program": "dft", "known_error": "In our tests its isomer shifts missed 27 measured ones by 0.12 mm/s on average, and its splittings were typically a quarter off, and too large for tin(II)."}, "notes": ["The parameters are for atoms at rest. Velocities are for the γ ray of 23.87 keV. The splitting has the sign of eQVzz, for the excited level's tabulated quadrupole moment Q of −132 mb (Stone, IAEA, INDC(NDS)-0833, 2021).", "The isomer shift is against CaSnO₃ or SnO₂, from the density at the nucleus by a straight line that is fitted to the measured shifts of 27 sites. How well it ranks similar crystals hasn't been tested.", "Spin–orbit coupling is left out, which can move the gradients at and beside Ta and Sn. In our tests it moved some heavy elements' by next to nothing, and Bi's in Bi₂Se₃ by over half."], "structure": {"cell": {"a": 3.665, "c": 7.315}, "sites": [["Ta", "1a", 0, 0, 0], ["Ni", "1c", 0.5, 0.5, 0], ["Ni", "1d", 0.5, 0.5, 0.5], ["Ni", "4i", 0, 0.5, 0.2411], ["Sn", "1b", 0, 0, 0.5]], "relaxed_in": "r²SCAN", "starting_structure": "a guess, made by putting other elements into another crystal's structure, and relaxing or resizing it with learned potentials"}, "values": {"sites": {"Sn": {"isomer_shift_mm_per_s": 1.34, "quadrupole_splitting_mm_per_s": -0.14, "Vzz_1e21_V_per_m2": 1.64, "asymmetry": 0, "Vzz_axis": "along c"}}}, "ground_state": {"method": "r²SCAN", "program": "dft", "energy_above_hull_meV_per_atom": 6, "magnetic_order": "none"}, "notes_on_the_results": {"notes": ["By Löwdin's projections, Sn's valence shell holds 1.45 s and 3.18 p electrons, of which the p orbital along the axis of Vzz holds 1.08 electrons, and the two across it 1.05 each on average. These counts move charge from anions to cations, so they compare only between sites with like neighbours, and to about 0.03 electron. In our tests an imbalance of under 0.2 electron followed the gradient poorly. In a few test crystals an s electron was worth about +3.6 mm/s of shift, and a p electron −0.4."]}, "run_times": {"this_property": ["r²SCAN single point with electric field gradients (8 atoms, 3,872 k-points): 22 s on 16 vCPUs (AMD EPYC).", "r²SCAN single point with electric field gradients (8 atoms, 1,728 k-points): 33 s on 4 vCPUs (AMD EPYC).", "r²SCAN single point (8 atoms, 968 k-points): 27 s on 4 vCPUs (AMD EPYC).", "Together these used 9.9 vCPU-minutes."]}}